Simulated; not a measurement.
{"formula": "YAu2Zn6", "space_group": "P4/mmm", "property": "optical response and colour of a metal", "method": {"name": "r²SCAN", "program": "dft", "known_error": "In our tests on 21 metals, its reflectance near 633 nm missed the measured one by 4 percentage points in the median, but by 19 to 28 in copper, TiN and AuAl₂, and in an earlier test by 38 in VN."}, "notes": ["The spectrum is that of independent particles, without local fields or spin–orbit coupling. The free electrons' damping isn't calculated, but taken as 0.1 eV. The transitions between bands are smeared by 0.1 eV, and their lifetimes, which would smooth peaks and dips, are left out.", "A reflectance is a flat surface's at normal incidence, and the colour is that of its mirror reflection in daylight. They and ε are means over polarisations. The film is free-standing and has that mean ε, and the sunlight is AM1.5G. The sphere is far smaller than the wavelength, and a value for a range is a mean over photon energy. The dip is the lowest clear local minimum from 390 to 750 nm, and its place is only rough.", "r²SCAN puts the filled d bands of Au too high, so any transitions from them begin too low, in a true metal by some tenths of an eV.", "The lowest plasmon is taken as the first energy at which ε₁ rises through zero with an ε₂ under 2, or under 5 if that zero is sharp. The strongest peak of energy loss can lie far higher. Over 8 eV ε₁ often grazes zero, so the plasmon can be many eV wide, and another zero could have counted. Its energy hasn't been tested against measurement."], "structure": {"cell": {"a": 3.892, "c": 10.08}, "sites": [["Y", "1a", 0, 0, 0], ["Au", "2h", 0.5, 0.5, 0.1363], ["Zn", "1b", 0, 0, 0.5], ["Zn", "1d", 0.5, 0.5, 0.5], ["Zn", "4i", 0, 0.5, 0.3135]], "relaxed_in": "r²SCAN", "starting_structure": "a calculated one from the Alexandria database"}, "values": {"unscreened_plasma_energy_of_free_electrons_eV": 7.04, "least_unscreened_plasma_energy_over_polarisations_eV": 6.14, "polarisation_of_plasmon_and_onset": "across c", "lowest_plasmon_eV": 11.85, "interband_onset_eV": null, "reflectance_percent": {"450 nm": 61, "550 nm": 69, "633 nm": 68, "650 nm": 67}, "permittivity_at_633_nm": {"ε1": -12, "ε2": 27}, "dip_in_reflectance": {"wavelength_nm": 450, "reflectance_percent": 61}, "interband_ε2": {"0.5 eV": 69, "0.75 eV": 37, "1 eV": 37, "1.25 eV": 20, "1.5 eV": 19, "2 eV": 25, "3 eV": 16, "5 eV": 3.4}, "plasmonic_quality_−ε1/ε2_at_633_nm": 0.43, "colour_CIELAB": {"L*": 86, "a*": -2, "b*": 4, "C*": 5}, "sunlight_absorbed_by_an_opaque_piece_percent": 26, "daylight_through_a_10_nm_film_percent": 18, "width_of_hyperbolic_range_eV": 0.0, "absorption_of_a_small_sphere_in_water_um2_per_um3": {"400 to 700 nm": 13, "700 to 1350 nm": 3.6}, "mean_interband_ε2_from_800_to_2500_nm": 33}, "ground_state": {"method": "r²SCAN", "program": "dft", "energy_above_hull_meV_per_atom": 55, "magnetic_order": "none"}, "notes_on_the_results": {"notes": ["The free electrons' plasma energy is 7.04 eV (7.5 across c and 6.1 along c). The plasmon is given for light polarised across c, where the crystal conducts best. With the transitions between bands, the lowest plasmon lies at 11.85 eV, where that polarisation's ε₁ rises through zero and ε₂, with the free electrons' part, is 1.1.", "Up to 8 eV, the mean ε₂ of the transitions between bands has a local peak of 27 at 1.9 eV. For light polarised across c, the ε₂ of the transitions between bands is already over 1 at 0.3 eV, the lowest energy that is looked at, so no onset is given. A clear window, in which it stays under 1 just above the plasmon, is looked for only where the plasmon lies under 5 eV.", "At 633 nm, depending on the polarisation, it reflects 67% across c and 69% along c, a contrast of 2 points.", "The absorption of a small sphere of it in water has no strong, clear peak between 0.5 and 5 eV, but rises to 152 μm² per μm³ by 5 eV. The sphere's plasmon needs ε₁ near −3.5 and a small ε₂.", "From 1.52 eV to 1.81 eV, ε₁ is negative for one polarisation and positive for another. But to count as hyperbolic it has to be larger in size than ε₂ in both, and no such range is 0.05 eV wide. Within that stretch it comes nearest at 1.60 eV, where ε is −19 + 19i across c and 3.6 + 29i along c."]}, "run_times": {"this_property": ["r²SCAN single point with independent-particle optics (9 atoms, 384 k-points, 192-point k-mesh for the optics, 114 bands, k·p interpolation between the k-points): 51 s on 4 vCPUs (AMD EPYC)."]}}